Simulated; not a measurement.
{"formula": "MgW2Ir3", "space_group": "P4/mmm", "property": "plasma frequency and Fermi velocity", "method": {"name": "r²SCAN", "program": "The DFT code and BoltzTraP2 26.3.1", "known_error": "In our tests on 28 metals, its plasma frequencies missed the measured ones by 13% in the median and were mostly too high, most of all in the magnets Fe and FeSn, at 1.7 and 2.6 times the measured."}, "notes": ["BoltzTraP2 interpolated the bands from 1356 irreducible k-points. The sums over the Fermi surface are at 300 K, without spin–orbit coupling. The plasma frequency is Drude's, unscreened. All electrons are taken to have one mean free path λ, which isn't calculated. Correlations that make electrons heavier are left out."], "structure": {"cell": {"a": 2.824, "c": 11.242}, "sites": [["Mg", "1a", 0, 0, 0], ["W", "2g", 0, 0, 0.3279], ["Ir", "1d", 0.5, 0.5, 0.5], ["Ir", "2h", 0.5, 0.5, 0.1695]], "relaxed_in": "r²SCAN", "starting_structure": "a calculated one from the Alexandria database"}, "values": {"plasma_frequency_eV": 6.37, "rms_fermi_velocity_1e5_m_per_s": 6.84, "resistivity_times_mean_free_path_1e-16_ohm_m2": 8.75, "lowest_plasma_frequency_eV": 5.65, "highest_plasma_frequency_eV": 6.7, "resistivity_times_mean_free_path_along_best_axis_1e-16_ohm_m2": 8.06, "resistivity_times_mean_free_path_along_worst_axis_1e-16_ohm_m2": 10.6}, "ground_state": {"method": "r²SCAN", "program": "dft", "energy_above_hull_meV_per_atom": 18, "magnetic_order": "none"}, "notes_on_the_results": {"notes": ["The plasma frequency is 6.70 eV in the ab plane and 5.65 along c, with a root mean square of 6.37. On their own k-mesh, these sums have 0.50 states per eV and atom at the Fermi level.", "The resistivity times λ is 8.06 × 10⁻¹⁶ Ω m² in the ab plane and 10.6 along c, with a harmonic mean of 8.75."]}, "run_times": {"this_property": ["r²SCAN single point with band energies, 5 runs (6 atoms, 484 k-points): from 12 s (bands at 90 k-points) to 19 s (bands at 320 k-points) on 4 vCPUs (AMD EPYC), summing to 79 s.", "r²SCAN single point with band energies, 2 runs (6 atoms, 484 k-points): 7 s (bands at 540 k-points) and 11 s (bands at 1,356 k-points) on 16 vCPUs (AMD EPYC).", "BoltzTraP2, band interpolation and Boltzmann transport, 4 runs (6 atoms, 9 bands): from 15 s (90 irreducible k-points) to 30 s (1,356 irreducible k-points) on 4 vCPUs (AMD EPYC), summing to 79 s.", "Together these used 15 vCPU-minutes."]}}